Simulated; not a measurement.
{"formula": "Mg3TeSe2", "space_group": "Cc", "property": "electronic permittivity and Born charges", "method": {"name": "HSE06 perturbation theory, with the ions held, on the structure from r²SCAN+rVV10", "program": "dft", "known_error": "In our tests of HSE06 on 19 crystals without moments, the electronic permittivity was typically 2% from the measured one, and at worst 35% too low."}, "notes": ["The indices and the reflectance, at normal incidence, hold well below the gap and above the vibrations, and the polarisability is by Clausius and Mossotti's relation. A single permittivity is a mean over directions, and the single index and the reflectance follow from the mean electronic permittivity. The principal indices are listed lowest first, and the birefringence is their spread.", "Tensors have x along a and y in the plane of a and b, and a Born tensor is that of the atom at its site's listed position, with a row for each direction of the field. An element's sites are numbered in the structure's order.", "The structure's stability wasn't tested in HSE06.", "The values leave out spin–orbit coupling.", "The remaining notes are on the crystal's structure and ground state.", "The gap in r²SCAN+rVV10 is typically 20 to 30% too narrow, by our tests.", "With spin–orbit coupling a gap in r²SCAN+rVV10 is usually too narrow, so it needn't be nearer the real one than the gap without."], "values": {"electronic_permittivity": 4.55, "refractive_index": 2.13, "principal_refractive_indices": [2.131, 2.132, 2.135], "birefringence": 0.003, "reflectance_below_the_gap": 0.131, "electronic_polarisability_Å3_per_formula_unit": 22.0, "electronic_permittivity_tensor": [[4.54, 0, 0], [0, 4.55, 0], [0, 0, 4.56]], "born_charges_e": [{"site": "Mg1", "mean": 1.93, "tensor": [[1.97, 0.02, 0.01], [0, 1.91, 0], [0.01, 0, 1.92]]}, {"site": "Mg2", "mean": 1.94, "tensor": [[1.94, -0.01, 0.01], [-0.04, 1.96, 0], [0.01, 0.03, 1.93]]}, {"site": "Mg3", "mean": 1.89, "tensor": [[1.86, -0.02, -0.01], [-0.03, 1.91, -0.01], [0, 0.02, 1.9]]}, {"site": "Te", "mean": -1.77, "tensor": [[-1.75, 0, -0.01], [0, -1.79, 0.02], [-0.01, -0.03, -1.77]]}, {"site": "Se1", "mean": -2.0, "tensor": [[-1.98, -0.05, -0.01], [0.02, -2.02, 0.03], [-0.01, -0.03, -1.99]]}, {"site": "Se2", "mean": -1.99, "tensor": [[-2.03, -0.04, 0.01], [0.02, -1.97, 0], [0.01, -0.01, -1.98]]}]}, "structure": {"cell": {"a": 7.461, "b": 12.939, "c": 7.452, "beta": 109.3}, "sites": [["Mg", "4a", 0, 0.0824, 0], ["Mg", "4a", 0.0262, 0.239, 0.5018], ["Mg", "4a", 0.031, 0.4057, 0.0222], ["Te", "4a", 0.3934, 0.086, 0.1308], ["Se", "4a", 0.3928, 0.2544, 0.6339], ["Se", "4a", 0.3947, 0.4175, 0.1332]], "relaxed_in": "r²SCAN+rVV10", "starting_structure": "a calculated one from the Alexandria database"}, "ground_state": {"method": "r²SCAN+rVV10", "program": "dft", "energy_above_hull_meV_per_atom": 27, "magnetic_order": "none"}, "run_times": {"this_property": ["HSE06 single point (12 atoms, 18 k-points): 21 s on 16 vCPUs (AMD EPYC).", "HSE06 DFPT permittivity and Born charges with their ground state, 2 runs (12 atoms): 16 min (4×4×4 k-mesh) and 24 min (18 k-points, 32-point k-mesh for the field's response in a reduced basis, 2×2×2 k-mesh for the exact exchange in that response) on 32 vCPUs (AMD EPYC).", "Together these used 22 vCPU-hours."]}}